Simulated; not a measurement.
{"formula": "BaSeO3", "space_group": "P2_1/m", "property": "shifts of the vibrations at Γ with pressure", "method": {"name": "harmonic modes at Γ, from force constants by perturbation theory in r²SCAN, in cells with 2% less and more volume, with the shape and atoms relaxed", "program": "The DFT code, with our own scripts for the modes and their slopes", "known_error": "In our tests on 14 insulators without moments, half of 62 measured slopes, all under 10 cm⁻¹ per GPa, were met within 0.4, and nine in ten within 1.1."}, "notes": ["A Grüneisen parameter is −d ln ν/d ln V, and a slope is that times the frequency over the bulk modulus, both at zero pressure and 0 K.", "In our tests, two codes' Grüneisen parameters differed by up to 0.15 for lines above 170 cm⁻¹, and mostly by up to 0.4 for those from 90 to 150, and none under 90 was compared. For a line near 90 cm⁻¹ that pressure softens fast, they were −5.9 and −4.4.", "Polar modes are taken at their transverse frequencies.", "The cell's angles change too, so the axes' changes needn't add up to the volume's.", "The remaining notes are on the crystal's structure and ground state.", "The gap in r²SCAN is typically 20 to 30% too narrow, by our tests."], "values": {"highest_mode_slope_cm-1_per_GPa": 4.2, "highest_mode_gruneisen_parameter": 0.26, "least_gruneisen_parameter_of_modes_from_50_cm-1": 0.06, "modes": [{"frequency_cm-1": 70, "symmetry": "Bg", "allowed_in": "Raman", "gruneisen_parameter": 0.7, "slope_cm-1_per_GPa": 0.9, "kinetic_energy_and_motion": "Ba 51%, Se 37%"}, {"frequency_cm-1": 70, "symmetry": "Ag", "allowed_in": "Raman", "gruneisen_parameter": 1.2, "slope_cm-1_per_GPa": 1.7, "kinetic_energy_and_motion": "Ba 53%, Se 32%"}, {"frequency_cm-1": 91, "symmetry": "Au", "allowed_in": "infrared", "gruneisen_parameter": 3.9, "slope_cm-1_per_GPa": 7.3, "kinetic_energy_and_motion": "O 40%, Ba 35%, Se 25%"}, {"frequency_cm-1": 91, "symmetry": "Ag", "allowed_in": "Raman", "gruneisen_parameter": 0.6, "slope_cm-1_per_GPa": 1.1, "kinetic_energy_and_motion": "Ba 74%, Se 20%"}, {"frequency_cm-1": 100, "symmetry": "Bg", "allowed_in": "Raman", "gruneisen_parameter": 3.1, "slope_cm-1_per_GPa": 6.5, "kinetic_energy_and_motion": "Ba 41%, O 30%, Se 29%"}, {"frequency_cm-1": 111, "symmetry": "Ag", "allowed_in": "Raman", "gruneisen_parameter": 2.2, "slope_cm-1_per_GPa": 5.0, "kinetic_energy_and_motion": "Ba 45%, Se 37%, O 18%"}, {"frequency_cm-1": 120, "symmetry": "Bu", "allowed_in": "infrared", "gruneisen_parameter": 2.5, "slope_cm-1_per_GPa": 6.2, "kinetic_energy_and_motion": "Ba 46%, Se 34%, O 21%"}, {"frequency_cm-1": 129, "symmetry": "Bu", "allowed_in": "infrared", "gruneisen_parameter": 1.9, "slope_cm-1_per_GPa": 5.0, "kinetic_energy_and_motion": "Ba 47%, Se 37%, O 17%"}, {"frequency_cm-1": 132, "symmetry": "Ag", "allowed_in": "Raman", "gruneisen_parameter": 2.4, "slope_cm-1_per_GPa": 6.6, "kinetic_energy_and_motion": "Se 49%, Ba 26%, O 25%; shifts SeO₃ groups"}, {"frequency_cm-1": 153, "symmetry": "Au", "allowed_in": "infrared", "gruneisen_parameter": 2.2, "slope_cm-1_per_GPa": 6.9, "kinetic_energy_and_motion": "O 78%; turns SeO₃ groups"}, {"frequency_cm-1": 157, "symmetry": "Bg", "allowed_in": "Raman", "gruneisen_parameter": 2.1, "slope_cm-1_per_GPa": 6.9, "kinetic_energy_and_motion": "O 91%; turns SeO₃ groups"}, {"frequency_cm-1": 172, "symmetry": "Au", "allowed_in": "infrared", "gruneisen_parameter": 2.29, "slope_cm-1_per_GPa": 8.1, "kinetic_energy_and_motion": "O 95%; turns SeO₃ groups"}, {"frequency_cm-1": 191, "symmetry": "Bg", "allowed_in": "Raman", "gruneisen_parameter": 1.78, "slope_cm-1_per_GPa": 7.0, "kinetic_energy_and_motion": "O 95%; turns SeO₃ groups"}, {"frequency_cm-1": 192, "symmetry": "Ag", "allowed_in": "Raman", "gruneisen_parameter": 2.02, "slope_cm-1_per_GPa": 8.0, "kinetic_energy_and_motion": "O 96%; turns SeO₃ groups"}, {"frequency_cm-1": 206, "symmetry": "Bu", "allowed_in": "infrared", "gruneisen_parameter": 1.87, "slope_cm-1_per_GPa": 8.0, "kinetic_energy_and_motion": "O 93%; turns SeO₃ groups"}, {"frequency_cm-1": 363, "symmetry": "Au", "allowed_in": "infrared", "gruneisen_parameter": 0.5, "slope_cm-1_per_GPa": 3.7, "kinetic_energy_and_motion": "O 90%; bends SeO₃ groups"}, {"frequency_cm-1": 368, "symmetry": "Bg", "allowed_in": "Raman", "gruneisen_parameter": 0.51, "slope_cm-1_per_GPa": 3.9, "kinetic_energy_and_motion": "O 91%; bends SeO₃ groups"}, {"frequency_cm-1": 379, "symmetry": "Ag", "allowed_in": "Raman", "gruneisen_parameter": 0.43, "slope_cm-1_per_GPa": 3.3, "kinetic_energy_and_motion": "O 91%; bends SeO₃ groups"}, {"frequency_cm-1": 392, "symmetry": "Bu", "allowed_in": "infrared", "gruneisen_parameter": 0.44, "slope_cm-1_per_GPa": 3.5, "kinetic_energy_and_motion": "O 90%; bends SeO₃ groups"}, {"frequency_cm-1": 429, "symmetry": "Bu", "allowed_in": "infrared", "gruneisen_parameter": 0.26, "slope_cm-1_per_GPa": 2.3, "kinetic_energy_and_motion": "O 74%, Se 26%; bends SeO₃ groups"}, {"frequency_cm-1": 443, "symmetry": "Ag", "allowed_in": "Raman", "gruneisen_parameter": 0.32, "slope_cm-1_per_GPa": 2.9, "kinetic_energy_and_motion": "O 79%, Se 21%; bends SeO₃ groups"}, {"frequency_cm-1": 707, "symmetry": "Au", "allowed_in": "infrared", "gruneisen_parameter": 0.34, "slope_cm-1_per_GPa": 5.0, "kinetic_energy_and_motion": "O 80%, Se 20%; stretches Se–O antisymmetrically"}, {"frequency_cm-1": 721, "symmetry": "Bu", "allowed_in": "infrared", "gruneisen_parameter": 0.11, "slope_cm-1_per_GPa": 1.6, "kinetic_energy_and_motion": "O 81%, Se 19%; stretches Se–O antisymmetrically"}, {"frequency_cm-1": 731, "symmetry": "Bg", "allowed_in": "Raman", "gruneisen_parameter": 0.33, "slope_cm-1_per_GPa": 5.0, "kinetic_energy_and_motion": "O 80%, Se 20%; stretches Se–O antisymmetrically"}, {"frequency_cm-1": 732, "symmetry": "Ag", "allowed_in": "Raman", "gruneisen_parameter": 0.06, "slope_cm-1_per_GPa": 0.8, "kinetic_energy_and_motion": "O 81%, Se 18%; stretches Se–O antisymmetrically"}, {"frequency_cm-1": 793, "symmetry": "Bu", "allowed_in": "infrared", "gruneisen_parameter": 0.26, "slope_cm-1_per_GPa": 4.3, "kinetic_energy_and_motion": "O 89%; stretches Se–O symmetrically"}, {"frequency_cm-1": 803, "symmetry": "Ag", "allowed_in": "Raman", "gruneisen_parameter": 0.26, "slope_cm-1_per_GPa": 4.2, "kinetic_energy_and_motion": "O 88%; stretches Se–O symmetrically"}], "bulk_modulus_GPa": 48, "percent_change_of_axes_for_1_percent_of_volume": {"a": 0.25, "b": 0.29, "c": 0.54}}, "structure": {"cell": {"a": 4.71, "b": 5.658, "c": 6.866, "beta": 107.11}, "sites": [["Ba", "2e", 0.1566, 0.25, 0.292], ["Se", "2e", 0.4322, 0.25, 0.838], ["O", "2e", 0.8069, 0.25, 0.8808], ["O", "4f", 0.3236, 0.017, 0.6768]], "relaxed_in": "r²SCAN", "starting_structure": "a calculated one from the Materials Project"}, "ground_state": {"method": "r²SCAN", "program": "dft", "energy_above_hull_meV_per_atom": 0, "magnetic_order": "none"}, "notes_on_the_results": {"notes": ["A separate calculation of its harmonic spectrum, by frozen waves, found no imaginary mode at its own wavevectors."]}, "run_times": {"this_property": ["r²SCAN relaxation in a fixed cell, 7 runs (10 atoms, 216 k-points): from 7 s (1 step) to 16 s (6 steps) on 16 vCPUs (AMD EPYC), summing to 85 s.", "r²SCAN DFPT Γ-point phonons with their ground state, 3 runs (10 atoms, 60 k-points): 14 to 17 s each on 16 vCPUs (AMD EPYC), summing to 46 s.", "Together these used 35 vCPU-minutes."]}}